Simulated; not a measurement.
{"formula": "Ca2IrB10", "space_group": "Pbam", "property": "electric field gradients and quadrupole couplings", "method": {"name": "r²SCAN", "program": "dft", "known_error": "These runs use's own PAW data, which differ from the ground state's."}, "notes": ["The gradients are for atoms at rest. Vzz is the tensor's principal value of largest size. A coupling is the size of eQVzz/h, for the isotope's tabulated quadrupole moment Q (Stone, IAEA, INDC(NDS)-0833, 2021). A site's number counts its element's sites in the structure's order.", "Spin–orbit coupling is left out, which can move the gradients at and beside Ir. In our tests it moved some heavy elements' by next to nothing, and Bi's in Bi₂Se₃ by over half."], "caution": "Some of these results are doubtful; see the notes after them.", "structure": {"cell": {"a": 5.717, "b": 11.414, "c": 4.185}, "sites": [["Ca", "4g", 0.2081, 0.3654, 0], ["Ir", "2b", 0, 0, 0.5], ["B", "4h", 0.0511, 0.1921, 0.5], ["B", "4h", 0.1195, 0.543, 0.5], ["B", "4h", 0.1423, 0.6973, 0.5], ["B", "8i", 0.2165, 0.1181, 0.1991]], "relaxed_in": "r²SCAN", "starting_structure": "a calculated one from the Alexandria database"}, "values": {"sites": {"Ca": {"Vzz_1e21_V_per_m2": 1.54, "asymmetry": 0.02, "isotope": "43Ca", "quadrupole_coupling_size_MHz": 1.52, "highest_NQR_line_MHz": 0.325}, "Ir": {"Vzz_1e21_V_per_m2": -28.4, "asymmetry": 0.86, "Vzz_axis": "at 29° to its shortest bond (to B)", "isotope": "191Ir", "quadrupole_coupling_size_MHz": 561, "highest_NQR_line_MHz": 313}, "B1": {"Vzz_1e21_V_per_m2": -1.36, "asymmetry": 0.51, "isotope": "11B", "quadrupole_coupling_size_MHz": 1.33, "highest_NQR_line_MHz": 0.695}, "B2": {"Vzz_1e21_V_per_m2": -1.4, "asymmetry": 0.3, "isotope": "11B", "quadrupole_coupling_size_MHz": 1.37, "highest_NQR_line_MHz": 0.695}, "B3": {"Vzz_1e21_V_per_m2": -1.37, "asymmetry": 0.06, "isotope": "11B", "quadrupole_coupling_size_MHz": 1.35, "highest_NQR_line_MHz": 0.673}, "B4": {"Vzz_1e21_V_per_m2": -1.5, "asymmetry": 0.11, "isotope": "11B", "quadrupole_coupling_size_MHz": 1.47, "highest_NQR_line_MHz": 0.737}}}, "ground_state": {"method": "r²SCAN", "program": "dft", "energy_above_hull_meV_per_atom": 57, "magnetic_order": "none"}, "notes_on_the_results": {"notes": ["By Löwdin's projections in the DFT code, Ir's d orbitals hold 7.72 electrons, and dxy + dx²−y² − (dxz + dyz)/2 − dz² is +0.34, with z along the axis of Vzz. These counts move charge from anions to cations, so they compare only between sites with like neighbours, and to about 0.03 electron. A positive imbalance makes Vzz more positive, but uneven p orbitals, which aren't counted, often outweigh it.", "The gradient at Ir is less sure than the known error says.", "At Ca, B1, B2, B3 and B4, a coarser mesh of k-points may change the gradient by up to a quarter, or by 0.04 × 10²¹ V/m² where it is small.", "Where the asymmetry is near 1, Vzz's sign and axis say little."]}, "run_times": {"this_property": ["r²SCAN single point with electric field gradients (26 atoms, 378 k-points): 80 s on 4 vCPUs (Intel Xeon).", "r²SCAN single point with electric field gradients on a coarser k-mesh as a check (26 atoms, 180 k-points): 24 s on 4 vCPUs (Intel Xeon).", "r²SCAN single point (26 atoms, 324 k-points): 16 s on 16 vCPUs (AMD EPYC).", "Together these used 11 vCPU-minutes."]}}